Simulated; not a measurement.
{"formula": "Mg2CdO3", "space_group": "P-3m1", "property": "quasiparticle band gap", "method": {"name": "G₀W₀ from r²SCAN, without phonons or spin–orbit coupling, but for the values that name the coupling", "program": "dft", "known_error": "In our tests on 25 oxides such as SnO₂, CaO and LaAlO₃, G₀W₀ from r²SCAN missed 12 measured band gaps by 0.4 eV on average, either way, and lay 0.3 above 13 edges of absorption."}, "notes": ["For the gap with spin–orbit coupling, each band edge is moved as the coupling moves it in r²SCAN.", "Excitons absorb light below this gap: by some tens of meV in a covalent semiconductor, by up to several tenths of an eV in an oxide, and by 1 to 4 eV where molecular ions or separate groups, such as NO₂⁻ or VO₄³⁻, hold them.", "The DFT code gives the quasiparticle levels, and our own scripts extrapolate them in plane waves and k-points and interpolate them onto a denser mesh of k-points."], "structure": {"cell": {"a": 3.08, "c": 7.702}, "sites": [["Mg", "2d", "1/3", "2/3", 0.344], ["Cd", "1a", 0, 0, 0], ["O", "1b", 0, 0, 0.5], ["O", "2d", "1/3", "2/3", 0.8055]], "relaxed_in": "r²SCAN", "starting_structure": "a calculated one from the Open Quantum Materials Database"}, "values": {"band_gap_eV": 4.35, "gap_type": "indirect", "valence_top_at": "A", "conduction_bottom_at": "Γ", "least_direct_gap_eV": 4.47, "least_direct_gap_at": "Γ", "numerical_error_eV": 0.06, "quasiparticle_weight_at_valence_top": 0.77, "quasiparticle_weight_at_conduction_bottom": 0.83, "gap_between_the_same_states_in_r²SCAN_eV": 2.73, "gap_between_the_same_states_with_bare_exchange_eV": 11.5, "band_gap_with_spin_orbit_eV": 4.34, "least_direct_gap_with_spin_orbit_eV": 4.47}, "ground_state": {"method": "r²SCAN", "program": "dft", "energy_above_hull_meV_per_atom": 53, "band_gap_eV": 2.73, "magnetic_order": "none"}, "notes_on_the_results": {"notes": ["On 144 k-points, with the screening and the empty bands cut off at 100 eV, G₀W₀'s gap is an unconverged 3.95 eV. Extrapolating the mesh, from 72 and 144 points, changes that by −0.01 eV. Extrapolating the basis, by runs with harder PAW files and cutoffs of up to 400 eV on a coarser mesh, and by a remainder that is fitted to higher cutoffs in small cells, changes it by +0.40 eV. The numerical error is about ±0.06 eV, mostly from the basis.", "Spin–orbit coupling changes r²SCAN's gap by under 0.02 eV."]}, "run_times": {"this_property": ["G₀W₀@r²SCAN quasiparticle energies with their ground state, 6 runs (6 atoms): from 6 s (9 k-points, 173 bands, 100 eV screening cutoff) to 20 s (9 k-points, 1,178 bands, 400 eV screening cutoff) on 4 vCPUs (AMD EPYC), summing to 72 s.", "r²SCAN single point with band energies (6 atoms, 144 k-points, bands at 25 k-points): 5 s on 4 vCPUs (AMD EPYC).", "r²SCAN+SOC single point with band energies (6 atoms, 144 k-points, with a search for the band edges over many further k-points): 8 s on 16 vCPUs (AMD EPYC).", "Together these used 7.3 vCPU-minutes."]}}